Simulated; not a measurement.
{"film": "amorphous In–Ga–Zn oxide (In:Ga:Zn = 2:1:2)", "defect": "one added H", "method": "Plane-wave PAW DFT in VASP 6.6.1, with the potentials In_d, Ga_d_GW, Zn, O and H, at 450 eV, in a periodic amorphous cell of about 72 metal atoms, made self-consistent at the one k-point (¼, ¼, ¼). Each run begins with a rough one in PBEsol, which in a charged cell gives a BRMIX warning, as it starts from neutral atoms. Every run is a single point at a structure that r²SCAN relaxed in our DFT code, in a cell that a learned potential had quenched. A defect's structure is a minimum from a search about one site. It needn't be the lowest there, nor its charge the stable one. The cell has one defect for about 100 O, and a uniform background cancels any charge. Its O are matched to the perfect film's by the least movement, which also names any vacant site, and a distance from the defect is from the nearest of that site and its H. r²SCAN and LAK are meta-GGAs, and HSE06 is a screened hybrid. A quadrupole coupling, as NMR sees it, is C_Q = eQV_zz/h, where V_zz is the largest principal value in size of the electric field gradient at the nucleus, with the atoms at rest and no spin. η is that tensor's asymmetry, from 0 to 1, and near 1 the sign of C_Q means little. Q is 2.85783 for ²H, −25.58 for ¹⁷O, 772 for ¹¹⁵In, 107 for ⁷¹Ga and 122 for ⁶⁷Zn, in mb (Pyykkö, Mol. Phys. 116, 1328, 2018), the last good to 8%. The cores are frozen, so their polarisation is left out. The atoms described are any H, any hydroxyl's O, the nearest metal to any H on metal and, where electrons are trapped, the nearby metal or pair of metals whose spheres gain most s electrons in r²SCAN. Beside an H, those must also match the metals that hold the electrons in our DFT code. If that leaves no O or no metal, the most changed one is added, which is that within 4 Å whose 1s level the defect moves most, up or down. In, Ga and Zn count as bonded to O within 2.65, 2.35 and 2.5 Å, and to H within 2.45, 2.2 and 2.25, and H to O within 1.3.", "film's_making": "The film is modelled by 7 cubic, periodic and stoichiometric cells of 161 atoms, with no surface and no hydrogen of their own. A learned potential cooled each from a melt, at 10 K/ps from 1,900 to 700 K, at no pressure. 1 more of this film's cells was dropped for beginning to crystallise. r²SCAN relaxed the cells to zero pressure, though a cube keeps a shear stress of about 1 GPa, and aged them: it put a vacancy (neutral, and +2) or a proton at each O, or a hydride beside each metal atom, relaxed, undid that and relaxed again, and kept any form that was over 0.04 eV lower with no O–O or metal–metal bond. A wider search can still find lower ones. A sputtered or ALD film isn't made so, and its structure may differ.", "known_errors": "Against PySCF's r²SCAN with all electrons in 11 small molecules, the gradients at In, Ga and Zn were on average 10 to 12% too small with the usual potentials, and 2 to 4% with semicore ones, which free the next s and p shells. With either they were about 4% too small at O, and 3% too large at H. In four cells of amorphous InGaZnO₄, semicore potentials raised In's by 10%, Ga's by 9% and Zn's by 4%. No value here is corrected for that. In five defects' cells with the usual potentials, a cutoff of 600 eV or four k-points moved an element's in r²SCAN by under 1% on average. No larger cell was tried, and no second code has repeated a film.", "lab_check": "Against seven measured couplings of Zn, Ga and O in crystalline oxides and hydroxides, r²SCAN's median miss was 20%, which misses our bar of 15%, LAK's 20% and HSE06's 18%. r²SCAN's were 20 to 26% too small at three Ga, 43% at the one Zn, and up to 17% too large at three O. With semicore potentials, which we tried afterwards, its median miss was 18%. We found none at In or H, or in a film.", "series": "Quadrupole couplings: added H atoms in amorphous In–Ga–Zn oxide (In:Ga:Zn = 2:1:2)", "cell": {"name": "cell 1, site 77", "atoms_with_no_defect": "In28 Ga14 Zn28 O91", "side_Å": 12.74, "film's_density_g/cm³": 6.03}, "charge": "+1", "hydrogen_is": "a hydroxyl", "atoms_within_4_Å_of_the_defect_or_described_below,_by_their_numbers_in_this_cell,_xyz_in_Å": "H 161: 0.00 0.00 0.00; O 127: -0.14 0.27 0.93; O 153: 0.94 0.03 -1.57; In 15: 0.42 2.44 0.51; Zn 60: -2.06 0.89 1.55; In 7: 0.74 -1.79 2.00; Ga 35: 2.62 0.60 -1.09; In 3: 0.83 -1.98 -2.20; O 139: -1.41 -1.95 -1.94; Zn 69: 0.14 1.35 -2.80; O 70: -1.04 -2.63 1.34; O 81: -0.35 2.79 -1.52; O 126: 2.36 2.18 -0.12; O 88: -1.62 2.64 0.90; In 22: -2.75 -0.27 -1.99; O 77: 2.11 -2.62 0.72; Zn 61: -1.20 -3.36 -0.45; O 98: 1.44 -0.35 3.34; O 112: -3.24 1.52 -1.01; O 97: -1.53 0.75 -3.52; O 90: 3.92 -0.20 -0.01; Zn 51: -2.63 -1.97 2.15; Ga 28: -2.21 3.08 -1.08", "nuclei": [{"nucleus": "²H of atom 161", "is": "a hydroxyl's H", "neighbours_(and_how_many_O_each_metal_has)": "nearest O at 0.982 and 1.82 Å; its O has Zn at 2.11 Å (4 O), In at 2.28 Å (5 O), In at 2.48 Å (5 O)", "C_Q_MHz": {"r²SCAN": 0.245, "LAK": 0.244, "HSE06": 0.247}, "η": {"r²SCAN": 0.05, "LAK": 0.05, "HSE06": 0.05}}, {"nucleus": "¹⁷O of atom 127", "is": "a hydroxyl's O", "neighbours_(and_how_many_O_each_metal_has)": "Zn at 2.11 Å (4 O), In at 2.28 Å (5 O), In at 2.48 Å (5 O); H at 0.982 Å", "from_the_defect_Å": 0.98, "in_the_perfect_film": "Zn at 2.05 Å (4 O), In at 2.16 Å (5 O), In at 2.32 Å (5 O), In at 2.32 Å (5 O)", "moved_from_there_Å": 0.68, "in_the_perfect_film_in_r²SCAN": {"C_Q_MHz": -2.91, "η": 0.3}, "C_Q_MHz": {"r²SCAN": -4.76, "LAK": -5.03, "HSE06": -4.82}, "η": {"r²SCAN": 0.52, "LAK": 0.43, "HSE06": 0.56}}, {"nucleus": "¹¹⁵In of atom 15", "is": "the most changed metal within 4 Å", "neighbours": "O at 2.06, 2.08, 2.13, 2.20 and 2.28 Å; nearest metal Zn at 3.10 Å", "from_the_defect_Å": 2.53, "in_the_perfect_film": "O at 2.08, 2.13, 2.16, 2.19 and 2.22 Å; nearest metal Zn at 3.06 Å", "moved_from_there_Å": 0.15, "in_the_perfect_film_in_r²SCAN": {"C_Q_MHz": 352, "η": 0.59}, "C_Q_MHz": {"r²SCAN": 338, "LAK": -334, "HSE06": 357}, "η": {"r²SCAN": 0.98, "LAK": 1.0, "HSE06": 1.0}}], "other_atoms_within_4_Å": {"columns": "the atom (and its neighbours), its distance from the defect in Å, C_Q in MHz in the perfect film in r²SCAN, the same here in r²SCAN, LAK and HSE06, and η here in r²SCAN", "rows": ["O 153 (InGaZn) 1.82 4.00 3.64 3.44 3.76 0.72", "Zn 60 (4 O) 2.73 -21.1 -23.1 -23.5 -24.1 0.79", "In 7 (5 O) 2.78 249 221 220 238 0.85", "Ga 35 (4 O) 2.90 -17.3 -14.9 -15.0 -15.6 0.38", "In 3 (5 O) 3.08 191 173 171 182 0.71", "O 139 (In2Zn2) 3.09 -2.80 -2.65 -2.40 -2.86 0.49", "Zn 69 (4 O) 3.11 -10.0 -9.6 -9.8 -10.2 0.33", "O 70 (InZn2) 3.13 4.54 4.18 3.81 4.41 0.48", "O 81 (InGaZn2) 3.20 -2.09 -2.16 -2.10 -2.21 0.55", "O 126 (In2Ga2) 3.21 4.16 4.45 4.16 4.67 0.27", "O 88 (In2GaZn) 3.23 -1.79 -2.17 -2.04 -2.33 0.19", "In 22 (5 O) 3.41 183 181 179 194 0.57", "O 77 (In3) 3.44 4.26 4.11 3.70 4.41 0.76", "Zn 61 (4 O) 3.60 17.1 16.5 16.9 16.9 0.47", "O 98 (In2Zn, was In2Zn2) 3.66 3.67 4.87 4.55 5.07 0.34", "O 112 (InGaZn) 3.72 4.30 4.26 4.06 4.40 0.62", "O 97 (In2Zn) 3.91 3.12 3.25 2.97 3.47 0.60", "O 90 (In2GaZn) 3.92 2.96 3.02 2.81 3.20 0.96", "Zn 51 (4 O) 3.93 28.3 28.1 28.5 28.7 0.27", "Ga 28 (5 O) 3.94 13.6 12.2 12.1 12.5 0.82"]}, "run_times": ["r²SCAN ground state, with core levels and field gradients, in VASP, 2 runs (161 to 162 atoms): 555 to 557 s each on 16 vCPUs (Intel Xeon).", "LAK ground state, with core levels and field gradients, in VASP (162 atoms): 735 s on 16 vCPUs (AMD EPYC).", "HSE06 ground state, with core levels and field gradients, in VASP (162 atoms): 4,583 s on 16 vCPUs (AMD EPYC)."]}